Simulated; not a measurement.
{"formula": "TiRuCl6", "space_group": "P31m", "property": "effective masses", "method": {"name": "r²SCAN+U+rVV10 without spin–orbit coupling or phonons, as the bare bands' conductivity masses, averaged over each edge's carriers at 300 K", "program": "The DFT code and BoltzTraP2 26.3.1"}, "notes": ["A carrier's mass is the harmonic mean over directions.", "The distance to the next band is the least at one k-point, among the states within 0.1 eV of the edge.", "The remaining notes are on the crystal's structure and ground state.", "In our tests on five chlorides and bromides, the gap in r²SCAN with a U was up to 1.5 eV too narrow."], "caution": "Some of these results are doubtful; see the notes after them.", "values": {"electron_mass_mₑ": 3.5, "electron_masses_by_direction_mₑ": {"in the ab plane": 13, "along c": 1.4}, "electron_density_of_states_mass_mₑ": 6.4, "effective_density_of_conduction_states_at_300_K_per_cm3": 4e+20, "conduction_bottom_at": "A", "distance_to_the_next_conduction_band_eV": 0.0, "hole_mass_mₑ": 15, "hole_masses_by_direction_mₑ": {"in the ab plane": 12, "along c": 23}, "hole_density_of_states_mass_mₑ": 26, "effective_density_of_valence_states_at_300_K_per_cm3": 3.4e+21, "valence_top_at": "M", "distance_to_the_next_valence_band_eV": 0.0}, "structure": {"cell": {"a": 6.127, "c": 5.709}, "sites": [["Ti", "1a", 0, 0, 0], ["Ru", "1a", 0, 0, 0.4616], ["Cl", "3c", 0.3005, 0, 0.7244], ["Cl", "3c", 0.6814, 0, 0.2237]], "relaxed_in": "r²SCAN+U+rVV10 (U = 1.4 eV on Ti)", "starting_structure": "a guess, made by putting other elements into another crystal's structure, and relaxing or resizing it with learned potentials"}, "ground_state": {"method": "r²SCAN+U+rVV10", "program": "dft", "energy_above_hull_meV_per_atom": 0, "magnetic_order": "none"}, "notes_on_the_results": {"notes": ["The gap of these bands, 1.21 eV, is well under HSE06's with spin–orbit coupling, 2.23, but HSE06 can overstate the gaps of such compounds, so either may be the nearer."], "on_the_method": {"known_error": "We have no test on bands as narrow as its electrons' and holes', whose masses depend strongly on the functional and the U, and whose real carriers often hop as small polarons."}}, "run_times": {"this_property": ["r²SCAN+U+rVV10 single point with band energies, 2 runs (8 atoms, 252 k-points): 12 s (bands at 44 k-points) and 13 s (bands at 1 k-point) on 4 vCPUs.", "r²SCAN+U+rVV10 single point with band energies, 4 runs (8 atoms, 252 k-points): from 11 s (bands at 253 k-points) to 25 s (bands at 320 k-points) on 16 vCPUs, summing to 66 s.", "BoltzTraP2, band interpolation and Boltzmann transport (8 atoms, 5 bands, 390 irreducible k-points): 5 s on 4 vCPUs (Intel Xeon).", "Together these used 20 vCPU-minutes."]}}